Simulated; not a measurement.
{"material": "amorphous As₁₄Se₈₆", "family": "selector and phase-change alloys", "design": {"base": "Se", "second": "As", "second_percent": 14, "third": null, "third_percent": 0, "fourth": null, "fourth_percent": 0}, "nominal_atomic_percent": {"As": 14.0, "Se": 86.0}, "method": "One cell of this glass, which learned potentials quenched from the melt and DFT then relaxed. One cell's values scatter about the glass's. The melts were cooled under a load, which was chosen to bring six trial glasses near their measured densities. So fast a quench leaves more disorder than a real glass has, and the composition may really crystallise or unmix. VASP then calculated the cells in r²SCAN+rVV10 at one k-point, without spin. A cell counts as relaxed if no force is over 0.15 eV/Å. A learned potential proposes how the ions follow a strain or a field, and directions in which it slides are pinned. That can leave one cell's modulus a fifth too high. The moduli are Voigt's averages, an upper bound. Neighbours are counted within 0.4 Å of the sum of their covalent radii but not across four-membered rings, and their means are over the atoms. The mean bond length averages each kind of bond's median. The formation energy is from the elements' crystals and molecules, whose runs had their own cutoff and k-meshes, with no correction. The electrons' responses are plain r²SCAN's. The spectrum is of independent electrons on a finer mesh, with the empty bands raised by HSE06's shift. Tauc's line is fitted where α is 100,000 to 400,000 per cm. The index is at 1550 nm, from that spectrum alone. The index leaves out the defects' absorption, below the Tauc gap or under 0.25 eV in r²SCAN. A nearly gapless cell's index can be a fifth from the others'.", "check_against_measurements": {"summary": "Against measurements on chalcogenide films and glasses, this method's mean error, and its root-mean-square error in a change, were: density 3% low and 4% (32 cases, and 1 with no value); Young's modulus 14% low and 20% (32 cases); index 7% high and 11% (18 cases); dielectric constant κ 4% high and 24% (8 cases, and 2 with no value); Tauc gap 22% low and 29% (27 cases). Over amorphous materials of all sorts, they were 1% high and 2% for 50 bond lengths, and 1% high and 13% for 53 coordination numbers. Between like materials the Tauc gap did no better than predicting no change. There were too few cases to judge dielectric constant κ. No formation energy or thermal conductivity was compared.", "properties": {"density": {"bar": "met", "least_change_taken_as_resolved": "10%"}, "Young's modulus": {"bar": "missed, with an error in a change of 20%, against a bar of 13% and 44% for predicting no change", "least_change_taken_as_resolved": "22%"}, "refractive index": {"bar": "missed, with an error in a change of 11%, against a bar of 3.5% and 22% for predicting no change", "least_change_taken_as_resolved": "13%"}, "mean bond length": {"bar": "missed, with an error in a change of 2.7% among films, against a bar of 2% and 22% for predicting no change", "least_change_taken_as_resolved": "4%"}, "mean coordination number": {"bar": "missed, with an error in a change of 13% (15% among films), against a bar of 10% and 69% for predicting no change", "least_change_taken_as_resolved": "17%"}}, "failed": {"Tauc gap, between like materials": "an error in a change of 29%, against a bar of 9% and 24% for predicting no change"}}, "atoms_in_the_cell": {"As": 14, "Se": 86}, "density_g_per_cm3": 4.077, "youngs_modulus_gpa": 8.863, "mean_coordination": 2.16, "mean_bond_length_angstrom": 2.383, "formation_energy_ev_per_atom": 0.052, "static_dielectric_constant": 12.716, "refractive_index": 2.632, "tauc_gap_ev": 1.471, "bulk_modulus_gpa": 9.773, "shear_modulus_gpa": 3.285, "electronic_dielectric_constant": 6.758, "hse06_gap_between_levels_at_gamma_ev": 1.178, "failures": [], "structure_from_the_learned_potential": {"cubic_cell_side_angstrom": 14.659, "positions_angstrom": {"As": [[2.641, 11.356, 13.656], [9.209, 6.27, 11.767], [6.501, 8.552, 9.504], [0.849, 9.771, 9.722], [8.749, 10.025, 11.237], [12.12, 14.231, 10.794], [10.735, 1.784, 8.905], [11.589, 12.829, 4.922], [6.397, 12.849, 2.143], [9.654, 13.314, 7.823], [0.53, 10.396, 1.712], [5.827, 1.468, 10.075], [11.653, 12.753, 13.945], [8.646, 6.544, 4.585]], "Se": [[8.327, 5.766, 13.974], [9.636, 7.055, 0.78], [12.771, 10.294, 2.044], [6.082, 11.198, 0.36], [6.35, 5.944, 4.166], [7.586, 12.149, 8.182], [0.668, 8.032, 1.257], [13.581, 13.525, 2.043], [2.863, 7.493, 1.949], [10.832, 4.148, 9.474], [11.381, 13.904, 2.777], [12.7, 5.229, 6.55], [8.344, 10.56, 0.357], [4.346, 9.364, 5.554], [3.054, 4.62, 5.675], [5.821, 7.795, 6.526], [8.613, 1.568, 7.805], [3.553, 12.759, 10.223], [5.871, 6.244, 9.247], [10.32, 4.139, 11.773], [8.293, 8.697, 5.584], [14.512, 9.424, 11.878], [10.055, 0.778, 10.973], [2.191, 11.98, 6.668], [2.97, 6.409, 7.147], [12.399, 7.334, 10.657], [4.092, 13.306, 2.674], [6.462, 5.009, 11.137], [13.605, 5.315, 11.001], [14.382, 12.978, 8.705], [9.285, 13.326, 13.68], [8.828, 0.241, 0.723], [6.464, 0.559, 12.264], [14.02, 2.178, 11.172], [4.059, 10.777, 9.017], [9.303, 13.416, 5.418], [11.628, 12.027, 11.671], [0.011, 8.001, 8.271], [6.996, 4.455, 2.412], [0.395, 5.081, 14.342], [3.686, 14.561, 0.704], [8.909, 8.793, 9.18], [1.251, 4.808, 4.169], [13.175, 11.345, 7.557], [11.122, 7.624, 12.593], [10.938, 11.161, 8.281], [1.815, 13.458, 14.557], [1.631, 3.147, 14.593], [12.019, 8.769, 6.022], [13.135, 6.941, 5.015], [4.473, 12.145, 12.263], [1.111, 1.214, 9.922], [4.204, 2.986, 10.986], [6.866, 11.316, 3.914], [11.747, 10.394, 14.604], [0.8, 12.298, 4.81], [7.889, 2.569, 3.503], [3.724, 0.337, 6.463], [6.65, 2.457, 13.605], [0.614, 11.61, 12.39], [10.773, 4.028, 5.905], [8.96, 5.293, 6.65], [4.327, 5.365, 13.815], [5.164, 9.715, 3.428], [7.702, 12.186, 10.502], [13.398, 0.453, 12.65], [6.807, 8.752, 11.906], [10.401, 9.456, 4.527], [12.123, 0.134, 6.34], [14.484, 1.016, 1.752], [4.346, 12.664, 6.092], [7.459, 3.09, 9.474], [6.095, 1.167, 3.868], [8.903, 2.298, 14.3], [3.073, 9.08, 10.299], [3.709, 3.893, 0.822], [14.324, 0.052, 7.031], [4.38, 7.553, 0.232], [1.153, 1.296, 3.651], [8.196, 8.594, 1.732], [14.644, 2.968, 4.83], [1.169, 6.007, 8.667], [0.746, 10.023, 4.059], [2.833, 1.062, 11.478], [5.71, 1.437, 6.268], [0.936, 5.775, 12.14]]}}, "structure_relaxed_by_dft": {"cubic_cell_side_angstrom": 14.726, "positions_angstrom": {"As": [[2.69, 11.62, 13.499], [9.216, 5.928, 12.286], [6.395, 8.66, 9.64], [0.859, 9.903, 9.567], [8.763, 10.303, 11.178], [12.249, 14.563, 11.154], [10.713, 1.756, 9.025], [11.956, 13.21, 4.696], [6.147, 12.642, 2.179], [9.804, 12.956, 7.582], [0.588, 10.608, 1.359], [5.803, 1.351, 10.103], [11.487, 12.677, 13.963], [8.854, 6.344, 4.818]], "Se": [[8.703, 5.431, 14.606], [9.72, 7.192, 1.095], [12.918, 10.38, 1.82], [5.815, 10.973, 0.391], [6.533, 5.747, 4.521], [7.577, 12.133, 7.927], [0.73, 8.235, 0.928], [13.76, 13.816, 1.802], [2.983, 7.709, 1.374], [10.754, 4.083, 9.729], [11.538, 14.148, 2.515], [12.914, 5.116, 6.795], [8.11, 10.495, 0.37], [4.504, 9.1, 6.039], [3.404, 4.445, 6.358], [6.159, 7.612, 6.868], [8.551, 1.619, 7.913], [3.59, 13.002, 10.159], [6.057, 6.219, 9.849], [10.344, 3.84, 12.061], [8.701, 8.635, 5.515], [14.682, 9.649, 11.804], [10.018, 0.723, 11.063], [2.123, 11.873, 6.518], [3.217, 6.316, 7.73], [12.16, 7.426, 10.729], [3.862, 13.269, 2.649], [6.529, 5.794, 12.058], [13.439, 5.482, 11.029], [13.909, 13.161, 8.696], [9.129, 13.18, 13.545], [8.597, 14.544, 0.651], [6.236, 0.701, 12.451], [14.044, 2.369, 12.043], [4.048, 11.048, 8.865], [9.59, 13.036, 5.167], [11.874, 12.236, 11.643], [0.011, 8.035, 8.267], [7.069, 4.345, 2.65], [0.273, 5.198, 14.438], [3.817, 14.597, 0.672], [8.783, 8.861, 9.251], [1.987, 4.753, 4.5], [13.144, 11.368, 7.356], [10.93, 7.64, 12.704], [10.954, 10.844, 8.08], [1.908, 13.761, 14.357], [1.736, 3.382, 14.27], [12.445, 8.598, 5.681], [13.318, 6.526, 4.98], [4.584, 12.308, 12.135], [0.843, 1.293, 10.625], [4.062, 2.954, 10.552], [6.777, 11.218, 3.98], [11.616, 10.33, 14.581], [0.712, 12.319, 4.677], [7.895, 2.353, 3.594], [3.506, 0.419, 6.437], [6.808, 2.485, 13.852], [0.662, 11.848, 12.226], [10.881, 3.965, 6.398], [9.199, 5.457, 7.045], [4.048, 5.741, 13.034], [5.073, 9.534, 3.862], [7.741, 12.406, 10.226], [13.118, 0.584, 13.303], [6.868, 9.137, 12.046], [10.685, 9.13, 4.243], [12.258, 0.513, 6.056], [0.054, 1.193, 1.724], [4.183, 12.856, 6.031], [7.306, 3.033, 9.31], [6.032, 1.02, 3.867], [9.009, 1.949, 14.518], [3.118, 9.277, 10.111], [3.827, 4.264, 0.14], [14.316, 0.073, 7.043], [4.321, 7.888, 14.239], [1.362, 1.267, 3.683], [8.096, 8.622, 1.884], [0.401, 3.066, 4.866], [1.183, 6.119, 8.944], [0.793, 10.155, 3.688], [2.903, 1.25, 11.76], [5.565, 1.393, 6.24], [0.65, 6.043, 12.243]]}}, "run_times": ["melt and quench on a learned NEP in LAMMPS, and an anneal on PET-MAD-S 1.6, 6 runs (100 atoms): 725 to 1,108 s each on 4 vCPUs (AMD EPYC, Intel Xeon).", "r²SCAN+rVV10 relaxation in VASP, 6 runs (100 atoms): 564 to 3,057 s each on 16 vCPUs (AMD EPYC, Intel Xeon).", "r²SCAN response to a field in VASP, 3 runs (100 atoms): 1,364 to 3,310 s each on 16 vCPUs (AMD EPYC, Intel Xeon).", "r²SCAN+rVV10 force constants in VASP, 3 runs (100 atoms): 422 to 781 s each on 16 vCPUs (AMD EPYC, Intel Xeon).", "r²SCAN+rVV10 elastic constants in VASP, 5 runs (100 atoms): 684 to 1,525 s each on 16 vCPUs (AMD EPYC, Intel Xeon).", "HSE06 levels in VASP, 4 runs (100 atoms): 198 to 472 s each on 16 vCPUs (AMD EPYC, Intel Xeon).", "r²SCAN optical spectrum in VASP, 4 runs (100 atoms): 577 to 844 s each on 16 vCPUs (AMD EPYC, Intel Xeon).", "r²SCAN response to a field in VASP, with no result: 3,125 s on 16 vCPUs (Intel Xeon).", "r²SCAN+rVV10 elastic constants in VASP, with no result: 1,231 s on 16 vCPUs (AMD EPYC)."]}